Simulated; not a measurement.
{"formula": "AgNi2TeO6", "space_group": "P1", "property": "effective masses", "method": {"name": "r²SCAN+U without spin–orbit coupling or phonons, as the bare bands' conductivity masses, averaged over each edge's carriers at 300 K", "program": "The DFT code and BoltzTraP2 26.3.1", "known_error": "We have no test on magnets, whose masses depend strongly on the functional and the U."}, "notes": ["A carrier's mass is the harmonic mean over directions.", "The distance to the next band is the least at one k-point, among the states within 0.1 eV of the edge.", "A density-of-states mass is that of one band with both spins which would hold as many carriers.", "The moments are held in their order, which a real crystal may have lost at 300 K. Another order, even of nearly the same energy, can halve or double a heavy mass.", "These masses can depend strongly on the U, and with the same U two codes differed by a quarter in one of our tests. Real carriers in such a crystal may hop as small polarons, which are left out.", "Coordinates of k are in the reciprocal axes of the conventional cell.", "The remaining notes are on the crystal's structure and ground state.", "r²SCAN+U can choose the wrong magnetic order, or give one to a crystal that really has none."], "caution": "Some of these results are doubtful; see the notes after them.", "structure": {"cell": {"a": 5.133, "b": 5.263, "c": 5.537, "alpha": 63.52, "beta": 89.52, "gamma": 61.17}, "sites": [["Ag", "1a", 0, 0, 0], ["Ni", "1a", 0.2056, 0.5874, 0.6055], ["Ni", "1a", 0.7228, 0.5579, 0.1406], ["Te", "1a", 0.5159, 0.9694, 0.5422], ["O", "1a", 0.1336, 0.0868, 0.3385], ["O", "1a", 0.3249, 0.1036, 0.8081], ["O", "1a", 0.46, 0.4032, 0.359], ["O", "1a", 0.5602, 0.5457, 0.7997], ["O", "1a", 0.7863, 0.7805, 0.3402], ["O", "1a", 0.9066, 0.7612, 0.8135]], "relaxed_in": "r²SCAN+U (U = 2.4 eV on Ni)", "starting_structure": "a calculated one from the Alexandria database"}, "values": {"electron_mass_mₑ": 2.1, "electron_masses_by_direction_mₑ": {"along [110]": 0.99, "at 15° from c": 3.0, "at 28° from [1−10]": 8.5}, "electron_density_of_states_mass_mₑ": 2.6, "effective_density_of_conduction_states_at_300_K_per_cm3": 1.1e+20, "conduction_bottom_at": "near k = (0.14, 0.45, 0.41)", "distance_to_the_next_conduction_band_of_its_spin_eV": 2.39, "distance_to_the_conduction_bottom_of_the_other_spin_eV": 1.46, "hole_mass_mₑ": 1.9, "hole_masses_by_direction_mₑ": {"at 5° from b": 0.99, "at 18° from the normal to the bc plane": 2.1, "at 18° from [10−1]": 9.6}, "hole_density_of_states_mass_mₑ": 1.6, "effective_density_of_valence_states_at_300_K_per_cm3": 5.1e+19, "valence_top_at": "zone-boundary point k = (0, 0.5, 0)", "distance_to_the_next_valence_band_of_its_spin_eV": 0.47, "distance_to_the_valence_top_of_the_other_spin_eV": 0.25}, "ground_state": {"method": "r²SCAN+U", "program": "dft", "energy_above_hull_meV_per_atom": 44, "magnetic_order": "ferrimagnetic"}, "notes_on_the_results": {"notes": ["The gap of these bands, 0.24 eV, is well under HSE06's, 1.30, but HSE06 can overstate the gaps of such compounds, so either may be the nearer.", "The real crystal may be a metal, without these band edges.", "The remaining notes are on the crystal's structure and ground state.", "The crystal's relaxation began in space group R3 with 10 atoms in the primitive cell, and didn't keep that symmetry.", "The crystal has moments on Ag, which has no U, and in our tests on such compounds so narrow a gap in r²SCAN+U was typically a seventh of HSE06's."]}, "run_times": {"this_property": ["r²SCAN+U single point with band energies, 6 runs (10 atoms, 392 k-points, spin-polarised): from 29 s (bands at 1 k-point) to 79 s (bands at 320 k-points) on 16 vCPUs, summing to 4.7 min.", "BoltzTraP2, band interpolation and Boltzmann transport (10 atoms, 4 bands, 738 irreducible k-points): 16 s on 4 vCPUs (Intel Xeon).", "Together these used 77 vCPU-minutes."]}}